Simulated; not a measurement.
{"formula": "C3H7MnNO7", "space_group": "P2_12_12_1", "property": "magnetic ordering temperature, exchange couplings and magnons", "method": {"name": "r²SCAN+U+rVV10 (U = 1.7 eV on Mn) fit to collinear orders' energies, with a classical Monte Carlo", "program": "The DFT code and UppASD 6.0.2", "known_error": "On oxides and fluorides with a U it was mostly too low, and came within a quarter of the measured ordering temperature for 7 of 9 in our first test but only 1 of 11 in a second, where it gave 0.1 to 2 times the measured one, and it was far too high for a ferromagnetic iodide."}, "notes": ["The couplings are from the energies of collinear orders, with the relaxed crystal held. 15 runs were made, in cells of up to 152 atoms. The k-meshes have 8 to 18 points.", "The magnons are from linear spin-wave theory without anisotropy.", "The Curie–Weiss temperature is much rougher than an ordering temperature, and can have the wrong sign where couplings compete.", "A coupling's neighbours are the number of such pairs that an atom of its first site has, on average.", "With the same couplings, quantum spins S would have mean-field and Curie–Weiss temperatures (S + 1)/S times as large as these classical ones.", "With a U the couplings and magnons may still be too strong. Classical spins order too low, which can hide that in the temperature.", "The remaining notes are on the crystal's structure and ground state.", "In our tests on oxides of divalent Mn or Ni, the gap in r²SCAN with a U was mostly too narrow, by up to 1.8 eV.", "r²SCAN+U+rVV10 can choose the wrong magnetic order, or give one to a crystal that really has none."], "structure": {"cell": {"a": 7.762, "b": 7.889, "c": 12.811}, "sites": [["N", "4a", 0.0027, 0.1356, 0.2682], ["H", "4a", 0.02, 0.6454, 0.7068], ["H", "4a", 0.0629, 0.1046, 0.338], ["H", "4a", 0.0858, 0.7321, 0.219], ["H", "4a", 0.0948, 0.174, 0.2132], ["H", "4a", 0.0838, 0.814, 0.0321], ["H", "4a", 0.2005, 0.5343, 0.2894], ["H", "4a", 0.216, 0.665, 0.4847], ["Mn", "4a", 0.0661, 0.9923, 0.588], ["C", "4a", 0.0974, 0.2146, 0.7708], ["C", "4a", 0.191, 0.2993, 0.0461], ["C", "4a", 0.1727, 0.7916, 0.966], ["O", "4a", 0.0425, 0.3595, 0.0438], ["O", "4a", 0.0826, 0.4919, 0.2723], ["O", "4a", 0.1175, 0.3607, 0.8089], ["O", "4a", 0.1351, 0.6797, 0.9008], ["O", "4a", 0.1941, 0.1172, 0.4612], ["O", "4a", 0.2017, 0.1448, 0.7092], ["O", "4a", 0.2433, 0.1975, 0.1156]], "relaxed_in": "r²SCAN+U+rVV10 (U = 1.7 eV on Mn)", "starting_structure": "a measured one from the Crystallography Open Database"}, "values": {"neel_temperature_K": 12, "mean_field_temperature_K": 17, "curie_weiss_temperature_K": -17, "model_keeps_the_order": true, "magnon_bandwidth_meV": 1.7, "fastest_magnon_speed_km_per_s": 1.0, "slowest_magnon_speed_km_per_s": 0.72, "mean_spins_with_what_they_induce_μB": {"Mn": 5.0}, "chief_couplings": [{"pair": "Mn–Mn", "distance_Å": 5.82, "neighbours": 2, "spins": "opposed", "J_meV": -0.53}, {"pair": "Mn–Mn", "distance_Å": 5.9, "neighbours": 2, "spins": "opposed", "J_meV": -0.89}, {"pair": "Mn–Mn", "distance_Å": 6.06, "neighbours": 2, "spins": "opposed", "J_meV": -0.75}, {"pair": "Mn–Mn", "distance_Å": 7.76, "neighbours": 2, "spins": "parallel", "J_meV": -0.01}, {"pair": "Mn–Mn", "distance_Å": 7.89, "neighbours": 2, "spins": "parallel", "J_meV": -0.01}, {"pair": "Mn–Mn", "distance_Å": 8.07, "neighbours": 2, "spins": "parallel", "J_meV": 0.0}]}, "ground_state": {"method": "r²SCAN+U+rVV10", "program": "dft", "energy_above_hull_meV_per_atom": 227, "magnetic_order": "antiferromagnetic"}, "notes_on_the_results": {"notes": ["They are fitted to E = −Σ J e·e over pairs of unit vectors, so a positive J favours parallel spins. There are 7 couplings, out to 8.1 Å, which take in those of longer bonds. Of the couplings, 1 is too small to tell from none, and taken as none. The fit misses the energies by 0.00 meV per spin, where those energies span 4.4 meV per spin.", "All of one atom's couplings add up to: Mn +4.32 meV. In such a sum each counts as positive where it favours this order. In the model, parallel spins lie 4.4 meV per spin above this order, with the structure held.", "In the model this order is stable against every small turn, so no spiral, canting or other order lies lower."]}, "run_times": {"this_property": ["r²SCAN+U+rVV10 single point, 15 runs (spin-polarised): from 24 s (76 atoms, 18 k-points) to 80 s (152 atoms, 8 k-points) on 16 vCPUs (Intel Xeon), summing to 13 min.", "UppASD, classical Heisenberg Monte Carlo temperature scan with the model's ground state and spin waves (4 spins and 24 couplings per cell, supercells of some thousands of spins): 14 s on 16 vCPUs (Intel Xeon).", "Together these used 3.6 vCPU-hours."]}}